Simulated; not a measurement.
{"formula": "MgMn3TiO8", "space_group": "Cm", "property": "orbital make-up of the electronic states", "method": {"name": "r²SCAN+U (U = 1.7 eV on Mn and 1.4 eV on Ti), with Löwdin's projections of the states", "program": "our DFT code", "known_error": "In our tests on eleven compounds of Cr to Ni, VASP's U, which acts on other orbitals than our DFT code's, gave the d states 1 to 9 points more of the valence edge, in one made the lowest empty state another band's, and moved the d states' centre up by up to 0.4 eV and the anion's p down by up to 0.6 in the five where those were compared, while another choice of orbitals often changes a share by 10 to 60% of itself."}, "notes": ["Our DFT code projects the states on free atoms' orbitals, made orthogonal by Löwdin's method, and our own script averages over energy, so counts and shares are approximate.", "A shell's centre is the mean energy of the middle 80% of its filled states, over all its element's atoms, and its marks are the means around their 10% and 90% points. Its count includes its share of the bonds, so a formally empty shell has one too.", "What a shell has below the lowest energy that is counted, as in the 2s bands of N, O and F, is left out, so its count can be short.", "Energies are from the valence-band top, and states are counted down to −12 eV. A shell may have gaps between its marks, so its centre is a mean and needn't be a level. Weight in a distant band can pull a mark far out, and the centre too.", "The U lowers the filled states of the shell that it acts on and raises the empty ones, so these figures depend on its size.", "The shares of the highest filled and the lowest empty state are means over any states that are degenerate with them. Those within 0.3 eV can differ, since a flatter band nearby can outweigh that state.", "The rest of the states lies in shells that aren't named, such as most elements' outer s, or in no orbital, as between the atoms. Most metals' empty p shells aren't projected on, so their neighbours' counts and shares take in part of that weight.", "The remaining notes are on the crystal's structure and ground state.", "In our tests on oxides, the gap in r²SCAN with a U missed measured ones by 0.5 eV on average, and was about as often too wide as too narrow.", "r²SCAN+U can choose the wrong magnetic order, or give one to a crystal that really has none."], "caution": "The crystal's structure or ground state is in some doubt; see the notes after the results.", "values": {"filled_shells": {"Mn 3d": {"electrons_per_atom": 4.9, "centre_eV": -4.08, "lower_mark_eV": -6.2, "upper_mark_eV": -1.5}, "Ti 3d": {"electrons_per_atom": 1.9, "centre_eV": -4.22, "lower_mark_eV": -5.8, "upper_mark_eV": -2.3}, "O 2p": {"electrons_per_atom": 5.0, "centre_eV": -3.6, "lower_mark_eV": -5.7, "upper_mark_eV": -1.6}}, "shares_within_0.3_eV_of_the_valence_band_top_percent": {"O 2p": 53, "Mn 3d": 41, "Ti 3d": 2, "the rest": 3}, "shares_within_0.3_eV_of_the_conduction_band_bottom_percent": {"Mn 3d": 52, "O 2p": 31, "Ti 3d": 11, "the rest": 6}, "shares_of_the_highest_filled_state_percent": {"O 2p": 55, "Mn 3d": 39, "Ti 3d": 2, "the rest": 4}, "shares_of_the_lowest_empty_state_percent": {"Mn 3d": 52, "O 2p": 29, "Ti 3d": 12, "the rest": 8}}, "structure": {"cell": {"a": 10.506, "b": 5.764, "c": 5.779, "beta": 122.88}, "sites": [["Mg", "2a", 0, 0, 0], ["Mn", "2a", 0.366, 0, 0.6158], ["Mn", "4b", 0.1149, 0.2548, 0.618], ["Ti", "2a", 0.3658, 0, 0.1318], ["O", "2a", 0.1336, 0, 0.8582], ["O", "2a", 0.1399, 0, 0.4154], ["O", "2a", 0.5802, 0, 0.8067], ["O", "2a", 0.5901, 0, 0.377], ["O", "4b", 0.3641, 0.2175, 0.374], ["O", "4b", 0.3656, 0.2255, 0.8669]], "relaxed_in": "r²SCAN+U (U = 1.7 eV on Mn and 1.4 eV on Ti)", "starting_structure": "a calculated one from the Materials Project"}, "ground_state": {"method": "r²SCAN+U", "program": "our DFT code", "energy_above_hull_meV_per_atom": 92, "magnetic_order": "antiferromagnetic"}, "notes_on_the_results": {"notes": ["The remaining notes are on the crystal's structure and ground state.", "In rougher runs, whose k-points may differ, another magnetic order lies level with the one that is given, and has a gap in r²SCAN+U that is about 0.4 eV narrower.", "In its magnetic order, a distortion shifts atoms by up to 0.02 Å, which is averaged out in the structure that is given.", "The electrons with a U may settle in several states, and this is the lowest that a search found in this cell."]}, "run_times": {"this_property": ["Our DFT code, r²SCAN+U single point with density of states (26 atoms, 75 k-points, 726-point k-mesh for the density of states, spin-polarised): 7.2 min on 16 vCPUs (AMD EPYC)."]}}